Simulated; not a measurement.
{"formula": "C20H18N2O6", "space_group": "P-1", "property": "effective masses", "method": {"name": "r²SCAN+rVV10 without spin–orbit coupling or phonons, as the bare bands' conductivity masses, averaged over each edge's carriers at 300 K", "program": "The DFT code and BoltzTraP2 26.3.1", "known_error": "We have no test on crystals of molecules, whose masses depend strongly on the functional, and whose real carriers often hop as small polarons."}, "notes": ["A carrier's mass is the harmonic mean over directions.", "The distance to the next band is the least at one k-point, among the states within 0.1 eV of the edge.", "Coordinates of k are in the reciprocal axes of the conventional cell."], "caution": "Some of these results are doubtful; see the notes after them.", "values": {"electron_mass_mₑ": 2.6, "electron_masses_by_direction_mₑ": {"at 14° from a": 1.4, "at 19° from b": 2.6, "at 6° from the normal to the ab plane": 15}, "electron_density_of_states_mass_mₑ": 2.9, "effective_density_of_conduction_states_at_300_K_per_cm3": 1.2e+20, "conduction_bottom_at": "zone-boundary point k = (0, 0, 0.5)", "distance_to_the_next_conduction_band_eV": 0.98, "hole_mass_mₑ": 1.9, "hole_masses_by_direction_mₑ": {"at 11° from the normal to the bc plane": 0.97, "at 13° from [01−1]": 2.3, "at 15° from [011]": 7.7}, "hole_density_of_states_mass_mₑ": 2.2, "effective_density_of_valence_states_at_300_K_per_cm3": 8e+19, "valence_top_at": "zone-boundary point k = (0, 0.5, 0)", "distance_to_the_next_valence_band_eV": 1.66}, "structure": {"cell": {"a": 6.979, "b": 7.538, "c": 8.032, "alpha": 76.2, "beta": 83.35, "gamma": 84.87}, "sites": [["C", "2i", 0.0253, 0.1005, 0.1288], ["C", "2i", 0.0384, 0.0761, 0.8283], ["C", "2i", 0.0627, 0.172, 0.9536], ["C", "2i", 0.0945, 0.1921, 0.6597], ["C", "2i", 0.1398, 0.3485, 0.8629], ["C", "2i", 0.3211, 0.5611, 0.269], ["C", "2i", 0.3502, 0.7731, 0.4572], ["C", "2i", 0.4216, 0.8696, 0.1455], ["C", "2i", 0.4478, 0.833, 0.9803], ["C", "2i", 0.4765, 0.0404, 0.1607], ["H", "2i", 0.044, 0.1752, 0.2249], ["H", "2i", 0.2514, 0.4832, 0.3886], ["H", "2i", 0.2331, 0.5607, 0.1653], ["H", "2i", 0.2816, 0.6622, 0.5508], ["H", "2i", 0.2727, 0.9014, 0.4726], ["H", "2i", 0.4088, 0.7043, 0.9609], ["H", "2i", 0.4622, 0.4926, 0.2395], ["H", "2i", 0.4573, 0.0761, 0.2847], ["H", "2i", 0.5006, 0.7739, 0.4847], ["O", "2i", 0.1039, 0.1699, 0.5158], ["O", "2i", 0.1517, 0.3564, 0.6875], ["O", "2i", 0.1925, 0.4711, 0.9141], ["N", "2i", 0.3394, 0.7462, 0.2854]], "relaxed_in": "r²SCAN+rVV10", "starting_structure": "a measured one from the Crystallography Open Database"}, "ground_state": {"method": "r²SCAN+rVV10", "program": "dft", "energy_above_hull_meV_per_atom": 222, "magnetic_order": "none"}, "notes_on_the_results": {"notes": ["The gap of these bands, 0.27 eV, is well under HSE06's with spin–orbit coupling, 0.73, so their edges may be other states than the real ones, or have other shapes.", "The remaining notes are on the crystal's structure and ground state.", "Its volume ends 9% smaller than in the measured structure from which it began. The calculation leaves out thermal and zero-point expansion.", "In r²SCAN+rVV10, a gap as narrow as this crystal's is often half the real one, or less."]}, "run_times": {"this_property": ["r²SCAN+rVV10 single point with band energies, 5 runs (46 atoms, 64 k-points): from 17 s (bands at 71 k-points) to 33 s (bands at 320 k-points) on 16 vCPUs, summing to 2.0 min.", "BoltzTraP2, band interpolation and Boltzmann transport (46 atoms, 2 bands, 585 irreducible k-points): 6 s on 4 vCPUs (AMD EPYC).", "Together these used 32 vCPU-minutes."]}}